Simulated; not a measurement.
{"material": "amorphous Zn₅₇In₁₈Ga₁₇Sn₈ oxide", "family": "amorphous oxide semiconductors", "design": {"base": "Zn", "second": "Sn", "second_percent": 8, "third": "Ga", "third_percent": 17, "fourth": "In", "fourth_percent": 18}, "nominal_atomic_percent": {"Ga": 7.54, "In": 7.98, "O": 55.65, "Sn": 3.55, "Zn": 25.28}, "method": "One cell of this glass, which learned potentials quenched from the melt and DFT then relaxed. One cell's values scatter about the glass's. Springs kept the hot anions from pairing. So fast a quench leaves more disorder than a real glass has, and the composition may really crystallise or unmix. VASP then calculated the cells in r²SCAN+rVV10 at one k-point, without spin. A cell counts as relaxed if no force is over 0.15 eV/Å. A learned potential proposes how the ions follow a strain or a field, and directions in which it slides are pinned. That can leave one cell's modulus a fifth too high. The moduli are Voigt's averages, an upper bound. Neighbours are counted within 1.32 times the cation's usual distance to its three nearest anions, and their means are over the cations. The mean bond length averages each kind of bond's median. The formation energy is from the elements' crystals and molecules, whose runs had their own cutoff and k-meshes, with no correction. The electrons' responses are plain r²SCAN's. The spectrum is of independent electrons on a finer mesh, with the empty bands raised by HSE06's shift. Tauc's line is fitted where α is 30,000 to 200,000 per cm, and no gap is given where it ends well below the cells' lowest transitions. The index is at 633 nm, from ε∞ in a finite field, with that spectrum's dispersion.", "check_against_measurements": {"summary": "Against measurements on dense films and bulk glasses of oxides and oxynitrides, this method's mean error, and its root-mean-square error in a change, were: density 1% low and 5% (45 cases); Young's modulus 18% low and 21% (29 cases); index 1% high and 3% (34 cases); dielectric constant κ 3% low and 37% (76 cases); Tauc gap 13% low and 23% (31 cases, and 1 with no value). Over amorphous materials of all sorts, they were 1% high and 2% for 50 bond lengths, and 1% high and 13% for 53 coordination numbers. No formation energy or thermal conductivity was compared.", "properties": {"density": {"bar": "met", "least_change_taken_as_resolved": "12%"}, "Young's modulus": {"bar": "missed, with an error in a change of 21% (23% among films), against a bar of 11% and 64% for predicting no change", "least_change_taken_as_resolved": "26%"}, "refractive index": {"bar": "missed, with an error in a change of 4.1% among films, against a bar of 3.5% and 19% for predicting no change", "least_change_taken_as_resolved": "7%"}, "dielectric constant κ": {"bar": "missed, with an error in a change of 37% (45% among films), against a bar of 15% and 90% for predicting no change", "least_change_taken_as_resolved": "57%"}, "mean bond length": {"bar": "missed, with an error in a change of 2.7% among films, against a bar of 2% and 22% for predicting no change", "least_change_taken_as_resolved": "4%"}, "mean coordination number": {"bar": "missed, with an error in a change of 13% (15% among films), against a bar of 10% and 69% for predicting no change", "least_change_taken_as_resolved": "17%"}}}, "atoms_in_the_cell": {"Ga": 8, "In": 8, "O": 55, "Sn": 3, "Zn": 25}, "density_g_per_cm3": 5.876, "youngs_modulus_gpa": 96.942, "mean_coordination": 4.659, "mean_bond_length_angstrom": 2.013, "formation_energy_ev_per_atom": -1.705, "bulk_modulus_gpa": 97.768, "shear_modulus_gpa": 36.315, "failures": [], "structure_from_the_learned_potential": {"cubic_cell_side_angstrom": 10.737, "positions_angstrom": {"Ga": [[0.745, 4.915, 4.641], [6.871, 0.311, 1.31], [8.14, 5.792, 1.216], [9.869, 7.118, 6.24], [9.134, 3.02, 1.889], [3.988, 7.287, 8.312], [8.633, 8.598, 1.471], [3.778, 1.37, 0.504]], "In": [[1.237, 4.989, 8.274], [7.19, 1.964, 7.496], [1.047, 9.138, 0.43], [2.279, 1.96, 5.678], [0.169, 0.628, 2.444], [8.802, 7.182, 9.309], [6.113, 4.996, 8.647], [5.029, 1.604, 3.648]], "O": [[10.401, 9.293, 2.346], [2.594, 1.481, 9.77], [8.85, 10.408, 5.292], [2.209, 6.842, 8.457], [6.283, 8.919, 5.726], [7.469, 9.707, 2.44], [4.178, 10.633, 4.458], [0.005, 0.61, 0.287], [1.256, 3.208, 4.322], [2.842, 4.976, 1.897], [1.323, 0.333, 4.143], [2.633, 10.121, 1.323], [8.283, 2.596, 0.314], [6.687, 5.037, 0.259], [4.732, 8.576, 9.475], [10.735, 3.298, 8.747], [9.9, 5.359, 5.501], [8.821, 2.604, 6.134], [0.348, 5.737, 3.044], [6.421, 1.734, 5.251], [8.375, 7.517, 5.294], [3.574, 0.868, 7.102], [6.246, 0.021, 7.684], [0.892, 9.721, 9.091], [8.681, 7.072, 2.534], [4.002, 3.253, 4.735], [6.444, 1.857, 2.172], [5.434, 3.242, 7.551], [0.847, 0.857, 6.795], [4.512, 5.88, 9.663], [3.428, 1.869, 2.242], [1.783, 4.452, 10.253], [9.215, 1.592, 3.003], [8.98, 9.012, 8.176], [5.167, 0.095, 0.406], [4.671, 2.919, 10.491], [8.908, 1.073, 8.383], [2.301, 8.065, 3.665], [7.675, 10.378, 10.527], [2.002, 5.811, 5.637], [4.798, 6.147, 6.991], [8.283, 4.476, 2.572], [9.789, 8.631, 10.667], [3.49, 8.675, 6.869], [10.333, 6.506, 7.965], [0.23, 3.239, 1.39], [4.702, 7.64, 1.677], [7.879, 3.886, 8.318], [6.983, 5.113, 5.371], [7.301, 6.603, 8.022], [0.481, 8.399, 6.048], [7.531, 7.48, 0.26], [2.54, 3.563, 7.31], [1.434, 7.178, 1.06], [9.67, 5.491, 0.059]], "Sn": [[4.769, 10.128, 6.32], [9.503, 10.406, 9.605], [0.789, 5.225, 1.103]], "Zn": [[3.569, 4.851, 6.243], [0.921, 8.157, 8.012], [0.898, 2.42, 10.348], [7.752, 9.078, 4.243], [8.299, 1.474, 4.651], [5.664, 6.838, 0.255], [3.838, 2.53, 8.466], [3.119, 6.882, 2.315], [2.74, 3.479, 3.066], [8.476, 4.48, 6.546], [2.378, 7.723, 5.565], [8.373, 5.786, 4.053], [5.812, 3.636, 5.539], [0.442, 7.666, 2.974], [0.052, 10.281, 5.506], [10.222, 2.076, 7.337], [2.069, 0.257, 8.263], [3.649, 4.586, 0.093], [6.094, 9.92, 9.453], [6.426, 3.175, 0.664], [6.532, 6.934, 6.23], [7.846, 9.698, 6.838], [2.748, 9.939, 3.32], [4.183, 9.111, 0.632], [9.125, 3.729, 9.763]]}}, "structure_relaxed_by_dft": {"cubic_cell_side_angstrom": 10.71, "positions_angstrom": {"Ga": [[0.738, 4.889, 4.623], [6.917, 0.374, 1.316], [8.126, 5.81, 1.206], [9.833, 7.1, 6.215], [9.086, 3.013, 1.88], [3.963, 7.278, 8.306], [8.624, 8.623, 1.459], [3.757, 1.342, 0.503]], "In": [[1.228, 4.975, 8.226], [7.163, 1.955, 7.48], [1.061, 9.128, 0.443], [2.267, 1.927, 5.648], [0.224, 0.7, 2.425], [8.775, 7.164, 9.284], [6.091, 4.983, 8.626], [5.001, 1.598, 3.636]], "O": [[10.407, 9.326, 2.325], [2.587, 1.459, 9.736], [8.825, 10.366, 5.288], [2.183, 6.827, 8.455], [6.261, 8.895, 5.717], [7.439, 9.702, 2.447], [4.179, 10.587, 4.435], [0.027, 0.621, 0.273], [1.236, 3.173, 4.305], [2.845, 4.969, 1.882], [1.344, 0.351, 4.138], [2.659, 10.116, 1.322], [8.236, 2.554, 0.306], [6.686, 5.032, 0.221], [4.73, 8.554, 9.487], [10.697, 3.298, 8.706], [9.86, 5.341, 5.471], [8.785, 2.581, 6.106], [0.354, 5.71, 3.023], [6.382, 1.688, 5.254], [8.331, 7.489, 5.269], [3.573, 0.874, 7.07], [6.232, 0.019, 7.69], [0.903, 9.692, 9.075], [8.734, 7.084, 2.528], [3.984, 3.245, 4.728], [6.429, 1.906, 2.192], [5.418, 3.231, 7.534], [0.842, 0.834, 6.782], [4.488, 5.869, 9.639], [3.405, 1.869, 2.24], [1.776, 4.422, 10.211], [9.171, 1.556, 2.971], [8.986, 8.978, 8.144], [5.197, 0.114, 0.423], [4.655, 2.902, 10.451], [8.88, 1.072, 8.365], [2.272, 8.022, 3.67], [7.71, 10.325, 10.531], [1.961, 5.784, 5.673], [4.762, 6.131, 6.964], [8.234, 4.479, 2.558], [9.79, 8.588, 10.628], [3.476, 8.669, 6.875], [10.285, 6.465, 7.938], [0.221, 3.22, 1.396], [4.729, 7.605, 1.716], [7.856, 3.889, 8.288], [6.956, 5.095, 5.362], [7.226, 6.637, 8.038], [0.475, 8.373, 6.021], [7.511, 7.477, 0.276], [2.514, 3.529, 7.28], [1.443, 7.169, 1.054], [9.652, 5.473, 0.051]], "Sn": [[4.765, 10.112, 6.306], [9.515, 10.375, 9.564], [0.798, 5.217, 1.085]], "Zn": [[3.56, 4.818, 6.213], [0.896, 8.135, 7.99], [0.9, 2.416, 10.293], [7.72, 9.057, 4.231], [8.264, 1.442, 4.629], [5.644, 6.837, 0.235], [3.816, 2.521, 8.443], [3.107, 6.876, 2.312], [2.72, 3.483, 3.052], [8.472, 4.457, 6.524], [2.377, 7.695, 5.57], [8.34, 5.782, 4.036], [5.801, 3.612, 5.529], [0.392, 7.652, 2.974], [0.051, 10.249, 5.479], [10.198, 2.066, 7.304], [2.08, 0.235, 8.233], [3.643, 4.566, 0.086], [6.099, 9.905, 9.458], [6.387, 3.184, 0.657], [6.49, 6.917, 6.213], [7.82, 9.664, 6.836], [2.741, 9.883, 3.328], [4.225, 9.097, 0.682], [9.094, 3.709, 9.736]]}}, "run_times": ["melt and quench on the learned potential PET-MAD-S 1.6 (with VASP's single points, to correct its pressure), 6 runs (97 to 104 atoms): 2,847 to 4,674 s each on 16 vCPUs (AMD EPYC, Intel Xeon).", "r²SCAN+rVV10 relaxation in VASP, 6 runs (97 to 104 atoms): 969 to 29,608 s each on 16 vCPUs (AMD EPYC, Intel Xeon).", "r²SCAN response to a field in VASP, 4 runs (97 to 104 atoms): 1,576 to 3,930 s each on 16 vCPUs (AMD EPYC, Intel Xeon).", "r²SCAN+rVV10 force constants in VASP, 4 runs (97 to 104 atoms): 1,526 to 2,776 s each on 16 vCPUs (AMD EPYC, Intel Xeon).", "r²SCAN+rVV10 elastic constants in VASP, 6 runs (97 to 104 atoms): 2,568 to 6,131 s each on 16 vCPUs (AMD EPYC, Intel Xeon).", "HSE06 levels in VASP, 4 runs (97 to 104 atoms): 199 to 523 s each on 16 vCPUs (AMD EPYC, Intel Xeon).", "r²SCAN optical spectrum in VASP, 4 runs (97 to 104 atoms): 1,157 to 3,154 s each on 16 vCPUs (AMD EPYC, Intel Xeon)."]}